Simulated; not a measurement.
{"formula": "Sr2CuZn2P3", "space_group": "P6_3/mmc", "property": "relaxed structure and formation energy", "method": {"name": "r²SCAN", "program": "dft", "known_error": "On compounds other than oxides and halides in our tests, it missed measured formation enthalpies by 0.06 eV per atom and volumes by 1.6% on average. Its competing phases and elements may have used any of our builds. Put on one zero, their energies agreed within 0.13 meV per atom in nine of ten, but about one magnetic run in fifty ended in another state."}, "notes": ["A learned potential took the relaxation's first steps, and DFT finished it. No distortion of lower symmetry was looked for, except any that an order of spins or orbitals brings, so the crystal may be unstable against one.", "The hull is built from a list of measured and predicted phases of these elements, in the same method. Most of those were relaxed by a learned potential and then loosely by DFT, which in a few left the potential's cell as it was.", "In our tests the cohesive energies of 22 transition metals missed by 0.4 eV per atom on average, and a compound carries its elements' errors in proportion.", "A label such as P1 counts that element's sites, in the structure's order.", "Our list of phases has no other structure of this formula, so none was compared."], "caution": "Some of these results are doubtful; see the notes after them.", "structure": {"cell": {"a": 4.092, "c": 22.682}, "sites": [["Sr", "4e", 0, 0, 0.1564], ["Cu", "2c", "1/3", "2/3", 0.25], ["Zn", "4f", "1/3", "2/3", 0.5405], ["P", "2d", "1/3", "2/3", 0.75], ["P", "4f", "1/3", "2/3", 0.0701]], "relaxed_in": "r²SCAN", "before_relaxation": {"source": "a calculated one, made by putting other elements into a structure from the Materials Project or the Crystallography Open Database and relaxing it with the learned potential PET-OMat", "space_group": "P6_3/mmc", "cell": {"a": 4.124, "c": 22.775}, "sites": [["Sr", "4e", 0, 0, 0.1561], ["Cu", "2c", "1/3", "2/3", 0.25], ["Zn", "4f", "1/3", "2/3", 0.5408], ["P", "2d", "1/3", "2/3", 0.75], ["P", "4f", "1/3", "2/3", 0.0704]]}}, "values": {"formation_energy_eV_per_atom": -0.884, "energy_above_hull_meV_per_atom": 0, "cohesive_energy_eV_per_atom": 3.46, "band_gap_eV": 0.36, "gap_is_direct": false, "least_direct_gap_eV": 0.52, "density_g_per_cm3": 4.67, "volume_Å3_per_atom": 20.56, "magnetic_order": "none", "dimensions_of_bonding": 3, "is_polar": false, "nearest_neighbours_Å": {"Cu–P": 2.36, "Zn–P": 2.46, "Sr–P": 3.07}, "neighbours": {"Sr": "6 P (3 at 3.07 and 3 at 3.18 Å) and 3 Cu at 3.18 Å [SrP₆ octahedron, angles 80 to 98°]", "Cu": "3 P at 2.36 Å [CuP₃ trigonal plane]", "Zn": "4 P (3 at 2.46 and 1 at 2.51 Å) and 3 Zn at 2.99 Å [ZnP₄ tetrahedron, angles 106 to 113°]", "P1": "3 Cu at 2.36 Å and 6 Sr at 3.18 Å", "P2": "4 Zn (3 at 2.46 and 1 at 2.51 Å) and 3 Sr at 3.07 Å"}, "shortest_distances_of_other_pairs_Å": {"Sr–Zn": 3.53}, "lowest_mixture_of_other_formulas": [{"formula": "SrZn2P2", "space_group": "P-3m1", "share_of_atoms": 0.625, "formation_energy_eV_per_atom": -0.838, "structure_is_from": "the Materials Project"}, {"formula": "SrCuP", "space_group": "P6_3/mmc", "share_of_atoms": 0.375, "formation_energy_eV_per_atom": -0.958, "structure_is_from": "the Materials Project"}], "energy_above_that_mixture_meV_per_atom": -1}, "notes_on_the_results": {"notes": ["With a gap as narrow as this crystal's, r²SCAN can put the wrong valley lowest, as it does in Ge.", "Through its 6 P, Sr shares a face with 1 Sr, edges with 6 Sr, 3 Cu and 3 Zn, and corners with 6 Sr (Sr–P–Sr 136°), 3 Cu and 6 Zn. Through its 3 P, Cu shares edges with 6 Sr, and corners with 6 Sr and 6 Cu (Cu–P–Cu 120°). Through its 4 P, Zn shares edges with 3 Sr and 3 Zn, and corners with 6 Sr and 6 Zn (Zn–P–Zn 113°).", "The formation energy is relative to fcc Sr (ferromagnetic in r²SCAN, unlike the real metal; the moments lower that metal by about 8 meV per Sr atom), fcc Cu, hcp Zn and black P (measured enthalpies usually start from red P or else from white P, which lies higher).", "No moments survive from a start with parallel spins.", "The band gap is indirect, from Γ to M. The least direct gap lies at Γ.", "In r²SCAN, a gap as narrow as this crystal's is often half the real one, or less."]}, "run_times": {"relaxation_and_ground_state": ["The learned potential PET-MAD, first guess at the structure, which DFT may not use (16 atoms): 13 s on 4 vCPUs (AMD EPYC).", "r²SCAN single point, 3 runs (16 atoms): from 10 s (36 k-points, spin-polarised) to 17 s (200 k-points) on 4 vCPUs (AMD EPYC), summing to 43 s.", "r²SCAN relaxation (16 atoms, 98 k-points, 4 steps): 10 s on 16 vCPUs (AMD EPYC).", "r²SCAN single point with band energies (16 atoms, 128 k-points, bands at 67 k-points): 11 s on 16 vCPUs (AMD EPYC).", "r²SCAN single point with band energies (16 atoms, 128 k-points, bands at 18 k-points): 22 s on 4 vCPUs (AMD EPYC).", "Together these used 11 vCPU-minutes."]}}